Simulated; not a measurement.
{"material": "amorphous Si₆₃La₃₇ oxynitride with 30% N", "nominal_atomic_percent": {"La": 14.35, "N": 18.36, "O": 42.85, "Si": 24.44}, "how_its_cells_were_made": "The learned potential PET-MAD-S 1.6 cooled 6 melts of about 98 atoms (starting temperature 3900 to 4100 K) at 86 to 91 K/ps, with its pressure corrected to DFT's, to 45% of their starting temperature, and then to 300 K in a few ps. VASP, in r²SCAN+rVV10 without spin, then relaxed each glass's atoms and volume at 0 K. Springs kept the hot anions from pairing. So fast a quench leaves more disorder than a real glass has, and the composition may really crystallise or unmix.", "cell": "Number 1 of 6. One cell's values scatter about the glass's.", "atoms_in_the_cell": {"La": 14, "N": 18, "O": 42, "Si": 24}, "structure": {"method": "A learned potential's quench, last relaxed in r²SCAN+rVV10 by our DFT code.", "cubic_cell_side_angstrom": 11.126, "positions_angstrom": {"La": [[5.07, 7.78, 8.32], [9.01, 8.93, 2.48], [4.21, 0.04, 6.52], [0.29, 11.06, 4.82], [8.17, 1.59, 5.9], [10.52, 3.57, 3.39], [3.07, 2.41, 4.05], [0.51, 6.71, 6.52], [1.07, 2.12, 7.67], [1.93, 7.18, 10.57], [0.57, 0.6, 1.0], [7.91, 5.95, 6.13], [9.57, 7.47, 9.74], [5.45, 1.37, 0.98]], "N": [[4.18, 8.71, 6.03], [1.75, 3.95, 11.09], [3.34, 5.41, 9.1], [10.85, 5.67, 0.09], [5.55, 6.72, 4.72], [0.21, 5.44, 4.49], [7.52, 4.95, 3.9], [3.9, 4.88, 0.67], [2.69, 6.71, 4.61], [2.17, 9.44, 0.82], [3.96, 0.14, 10.76], [8.99, 0.41, 1.11], [5.83, 1.43, 7.9], [4.03, 2.7, 9.85], [2.94, 9.22, 3.49], [7.01, 8.41, 6.31], [10.31, 2.85, 0.75], [1.24, 7.13, 2.25]], "O": [[8.03, 0.12, 7.88], [10.15, 1.99, 5.05], [1.42, 8.88, 5.71], [3.26, 2.49, 1.73], [8.91, 3.38, 7.3], [4.84, 9.81, 1.54], [1.5, 1.4, 10.08], [9.66, 10.55, 9.79], [0.31, 9.73, 2.78], [10.6, 0.38, 7.4], [5.65, 9.56, 4.06], [5.91, 3.69, 2.07], [9.59, 6.71, 2.34], [0.58, 7.55, 8.87], [8.18, 9.04, 0.19], [2.14, 1.09, 5.76], [4.06, 8.48, 10.33], [10.75, 8.19, 0.49], [5.81, 6.3, 2.08], [0.92, 1.55, 3.09], [10.84, 3.69, 9.26], [2.97, 0.73, 8.23], [1.71, 4.46, 7.04], [4.35, 0.52, 3.37], [6.55, 2.39, 4.4], [7.02, 6.45, 8.66], [5.62, 10.01, 8.25], [6.37, 5.26, 10.96], [8.32, 2.7, 2.56], [7.03, 0.01, 10.23], [4.07, 5.87, 6.7], [8.97, 10.19, 5.16], [6.12, 4.04, 8.59], [9.35, 9.11, 7.62], [9.48, 7.57, 5.66], [7.51, 7.72, 3.59], [4.16, 4.38, 4.45], [9.78, 5.75, 7.79], [7.41, 2.41, 0.16], [1.93, 4.54, 2.75], [3.99, 3.31, 7.28], [8.5, 4.6, 9.69]], "Si": [[8.62, 8.89, 6.08], [1.65, 8.86, 2.31], [6.68, 6.37, 3.45], [2.66, 3.95, 1.41], [4.4, 10.05, 3.1], [3.74, 9.72, 0.24], [9.53, 4.29, 8.46], [8.43, 10.59, 10.95], [5.51, 5.02, 1.17], [9.53, 10.63, 8.18], [8.75, 2.14, 0.99], [0.0, 4.02, 10.93], [3.09, 1.16, 9.81], [10.83, 6.78, 1.36], [2.81, 8.41, 5.02], [1.47, 6.0, 3.58], [3.21, 4.76, 7.54], [6.97, 5.06, 9.5], [5.72, 8.38, 5.22], [3.29, 4.24, 10.28], [4.12, 5.85, 5.03], [7.03, 3.47, 3.31], [5.07, 2.81, 8.43], [6.55, 0.13, 8.66]]}}, "density": {"method": "The volume that VASP's r²SCAN+rVV10 gave after the learned potential's quench.", "known_error": "It was 4% from the measured density (root mean square) in 45 oxide glasses and dense films.", "g_per_cm3": 4.27}, "thermal_conductivity": {"method": "Calculated by the harmonic theory of Allen and Feldman, in r²SCAN+rVV10 without spin, by our plane-wave PAW DFT code. That relaxed the cell's atoms again at its volume, to 0.003 eV/Å, and found its force constants by perturbation theory, at 500 eV and Γ. They were interpolated to 4×4×4 wavevectors, with the long-ranged forces of the Born charges. A mode's diffusivity sums its couplings to the others by the heat flux, and we gave that sum's delta function a Gaussian's standard deviation of 1.3 meV, which is four spacings of the lower half of the modes. The modes have Bose–Einstein statistics, and the structure is frozen at every temperature. Anharmonicity, the long free paths of sound waves, any electrons' heat and a film's interfaces are left out.", "known_error": "It usually reads low, and it failed its check on films. For about 55 bulk oxide glasses at room temperature, it gave a median 0.8 of the measured value, and 0.65 to 1.1 for eight in ten. About a quarter of those were measured as diffusivities, which we multiplied by our own heat capacities. For 19 oxide and nitride films the median was 0.8 too, but that range was 0.5 to 1.6, and it predicted the changes between one laboratory's films no better than assuming none. In–Zn and In–Ga–Zn oxides read 0.45 to 0.75, and no oxide of Hf or Zr could be checked. Other temperatures are nearly unchecked, and the cold values can be much lower still, as Si₃N₄'s was at 100 K.", "at_300_k_w_per_m_k": 0.711, "along_x_y_and_z_at_300_k_w_per_m_k": [0.656, 0.693, 0.783], "by_temperature_w_per_m_k": {"100 K": 0.345, "150 K": 0.484, "200 K": 0.584, "250 K": 0.657, "300 K": 0.711, "400 K": 0.782, "500 K": 0.825, "600 K": 0.853}}, "dielectric_response": {"method": "Perturbation theory in r²SCAN+rVV10 by our DFT code, on a shifted 2×2×2 mesh, with the ions' part from the harmonic modes at Γ. One soft mode can dominate that part in a cell.", "known_error": "These weren't themselves checked against measurements. In 356 oxide cells both constants were a median 2% above those of a method in VASP, whose static constant erred by about 25% against measured oxides. That one was 1.6 to 1.8 times too high for five of nine films with much La or Zr, and only 0.4 to 0.6 of the four highest measured constants, those of Nb₂O₅, SrTa₂O₆, LaLuO₃ and a bismuth borate.", "electronic_dielectric_constant": 3.54, "static_dielectric_constant": 12.0, "mean_born_charges_e": {"La": 3.98, "N": -2.43, "O": -2.1, "Si": 3.18}}, "run_times": ["r²SCAN+rVV10 relaxation, perturbation theory with a field and Allen–Feldman sums in our DFT code (98 atoms): 448 s on 16 vCPUs (AMD EPYC)."]}